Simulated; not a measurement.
{"formula": "BaGdO3", "space_group": "R-3c", "property": "magnetic ordering temperature, exchange couplings and magnons", "method": {"name": "r²SCAN linear response, with a classical Monte Carlo", "program": "The DFT code and UppASD 6.0.2"}, "notes": ["The spins are turned slightly, with all the electrons free to relax, and the energy is mapped on E = −Σ J e·e over pairs of unit vectors, so a positive J favours parallel spins.", "The Curie–Weiss temperature is much rougher than an ordering temperature, and can have the wrong sign where couplings compete.", "A coupling's neighbours are the number of such pairs that an atom of its first site has, on average.", "The remaining notes are on the crystal's structure and ground state.", "Without a U, r²SCAN can turn an insulating oxide or halide with moments into a metal.", "r²SCAN can choose the wrong magnetic order in a metal."], "caution": "Some of these results are doubtful; see the notes after them.", "values": {"curie_temperature_K": 372, "mean_field_temperature_K": 444, "curie_weiss_temperature_K": 444, "model_keeps_the_order": true, "magnon_bandwidth_meV": 60, "spin_wave_stiffness_meV_Å2": 247, "exchange_stiffness_pJ_per_m": 7.1, "mean_spins_with_what_they_induce_μB": {"Gd": 6.0}, "chief_couplings": [{"pair": "Gd–Gd", "distance_Å": 4.37, "neighbours": 6, "J_meV": 13.9}, {"pair": "Gd–Gd", "distance_Å": 6.15, "neighbours": 6, "J_meV": 0.28}, {"pair": "Gd–Gd", "distance_Å": 8.75, "neighbours": 6, "J_meV": 3.6}]}, "structure": {"cell": {"a": 6.223, "c": 14.969}, "sites": [["Ba", "6a", 0, 0, 0.25], ["Gd", "6b", 0, 0, 0], ["O", "18e", 0.4358, 0, 0.25]], "relaxed_in": "r²SCAN", "starting_structure": "a calculated one from the Alexandria database"}, "ground_state": {"method": "r²SCAN", "program": "dft", "energy_above_hull_meV_per_atom": 122, "magnetic_order": "ferromagnetic"}, "notes_on_the_results": {"notes": ["An oxide or a halide without a gap is often a false metal, whose couplings can be far from the real crystal's.", "In this calculation it is a metal. The moment on O (0.26 μB) counts as induced, and not as a spin. Induced moments are by Hirshfeld's partitioning.", "All of one atom's couplings add up to: Gd +115 meV. The model fades them out between 12 and 24 Å, and each sum is of the faded ones, though the chief couplings are given whole.", "In the model this order is stable against every small turn, so no spiral, canting or other order lies lower.", "The magnons are from linear spin-wave theory without anisotropy. The higher magnons would be broadened by the electrons' spin flips.", "The response is on a k-mesh of 512 points, with a smearing of 0.1 eV.", "A metal's distant couplings converge slowly. In our test on 142 metals of up to 16 atoms, by the force theorem, a k-mesh 1.5 times as fine, with the couplings faded out by 36 Å, changed the mean-field temperature by a median 1%. It changed those stiffnesses and magnon speeds that we would give as values by a median 3%, and one in ten by over 14%, and it reversed the order's stability against small turns in 9 of the metals."]}, "run_times": {"this_property": ["r²SCAN single point (10 atoms, 108 k-points, spin-polarised, light settings): 9 s on 4 vCPUs (AMD EPYC).", "r²SCAN single point with exchange couplings (10 atoms, 8×8×8 k-mesh, spin-polarised): 15 min on 4 vCPUs (Intel Xeon).", "UppASD, classical Heisenberg Monte Carlo temperature scan with the model's ground state and spin waves (2 spins and 714 couplings per cell, supercells of some thousands of spins): 4.7 min on 2 vCPUs (AMD EPYC).", "Together these used 71 vCPU-minutes."]}}